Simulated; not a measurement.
{"formula": "Pb5Bi2S8", "space_group": "P-3m1", "property": "orbital make-up of the electronic states", "method": {"name": "r²SCAN+rVV10, with Löwdin's projections of the states", "program": "our DFT code", "known_error": "In our tests on 61 crystals, our DFT code and VASP agreed within 0.05 eV on a centre and 1 point on a share nine times in ten, but another choice of orbitals often changes a share by 10 to 60% of itself, and typically moves a centre by 0.1 eV, or by 0.3 for an early metal's d and 0.7 for a metal's p."}, "notes": ["Our DFT code projects the states on free atoms' orbitals, made orthogonal by Löwdin's method, and our own script averages over energy, so counts and shares are approximate.", "A shell's centre is the mean energy of the middle 80% of its filled states, over all its element's atoms, and its marks are the means around their 10% and 90% points. Its count includes its share of the bonds, so a formally empty shell has one too.", "Energies are from the valence-band top, and states are counted down to −17 eV. A shell may have gaps between its marks, so its centre is a mean and needn't be a level. Weight in a distant band can pull a mark far out, and the centre too.", "The shares of the highest filled and the lowest empty state are means over any states that are degenerate with them. Those within 0.3 eV can differ, since a flatter band nearby can outweigh that state.", "The rest of the states lies in shells that aren't named, such as most elements' outer s, or in no orbital, as between the atoms.", "These states are calculated without spin–orbit coupling, which would split Bi 6p and Pb 6p, and could mix or swap the make-up of the band edges.", "The remaining notes are on the crystal's structure and ground state.", "The ground state's two gaps alone don't show whether spin–orbit coupling has inverted the bands.", "Without spin–orbit coupling, the gap in r²SCAN+rVV10 of a compound of Pb, Bi or Po can be far wider than the real one, as it is in PbTe and Bi₂Te₃.", "With spin–orbit coupling a gap in r²SCAN+rVV10 is usually too narrow, unless the bands are inverted, so it needn't be nearer the real one than the gap without."], "values": {"filled_shells": {"Pb 6s": {"electrons_per_atom": 1.9, "centre_eV": -7.28, "lower_mark_eV": -9.8, "upper_mark_eV": -1.4}, "Pb 6p": {"electrons_per_atom": 1.5, "centre_eV": null, "lower_mark_eV": null, "upper_mark_eV": -1.7}, "Bi 6s": {"electrons_per_atom": 2.0, "centre_eV": -10.48, "lower_mark_eV": -13.9, "upper_mark_eV": -3.7}, "Bi 6p": {"electrons_per_atom": 2.2, "centre_eV": null, "lower_mark_eV": null, "upper_mark_eV": -2.2}, "S 3p": {"electrons_per_atom": 4.7, "centre_eV": -2.68, "lower_mark_eV": -5.6, "upper_mark_eV": -1.0}}, "shares_within_0.3_eV_of_the_valence_band_top_percent": {"S 3p": 64, "Pb 6s": 23, "Pb 6p": 7, "Bi 6p": 2, "Bi 6s": 1, "the rest": 3}, "shares_within_0.3_eV_of_the_conduction_band_bottom_percent": {"Pb 6p": 39, "Bi 6p": 27, "S 3p": 11, "Pb 6s": 2, "the rest": 21}, "shares_of_the_highest_filled_state_percent": {"S 3p": 52, "Pb 6s": 19, "Pb 6p": 11, "Bi 6p": 10, "Bi 6s": 1, "the rest": 9}, "shares_of_the_lowest_empty_state_percent": {"Pb 6p": 40, "Bi 6p": 31, "S 3p": 5, "Pb 6s": 1, "the rest": 24}}, "structure": {"cell": {"a": 4.131, "c": 26.537}, "sites": [["Pb", "1a", 0, 0, 0], ["Pb", "2d", "1/3", "2/3", 0.1317], ["Pb", "2d", "1/3", "2/3", 0.7362], ["Bi", "2c", 0, 0, 0.3981], ["S", "2c", 0, 0, 0.1975], ["S", "2d", "1/3", "2/3", 0.3292], ["S", "2d", "1/3", "2/3", 0.551], ["S", "2d", "1/3", "2/3", 0.9342]], "relaxed_in": "r²SCAN+rVV10", "starting_structure": "a calculated one, made by putting other elements into a structure from the Materials Project or the Crystallography Open Database and relaxing it with the learned potential PET-OMat"}, "ground_state": {"method": "r²SCAN+rVV10", "program": "our DFT code", "energy_above_hull_meV_per_atom": 16, "magnetic_order": "none"}, "notes_on_the_results": {"notes": ["Part of Pb 6p lies far down, among the s bands, which pull its lower mark down to −12.9 eV, and can pull its centre too, which comes out at −4.59 eV, so neither is given as a value.", "Part of Bi 6p lies far down, among the s bands, which pull its lower mark down to −12.2 eV, and can pull its centre too, which comes out at −4.54 eV, so neither is given as a value."]}, "run_times": {"this_property": ["Our DFT code, r²SCAN+rVV10 single point with density of states (15 atoms, 192 k-points, 768-point k-mesh for the density of states): 36 s on 16 vCPUs (Intel Xeon)."]}}